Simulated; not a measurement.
{"formula": "NaAg2RhF6", "space_group": "R-3", "property": "lattice thermal conductivity", "of": {"temperature_K": 300}, "method": {"name": "harmonic phonons by finite displacements in r²SCAN", "program": "Our DFT code for the forces and phonopy 4.13 for the interpolation, with our own scripts for the force constants and sums", "known_error": "In our tests of r²SCAN, 11 of 136 crystals with a measured structure had an imaginary mode, and in 7 crystals whose lowest mode was at 20i to 73i cm⁻¹, VASP's lay within 9 cm⁻¹ of it."}, "notes": ["Wavevectors q are in the reciprocal axes of the conventional cell.", "The remaining notes are on the crystal's structure and ground state.", "r²SCAN puts Cu's and Ag's filled d levels too high, so such a compound's gap is typically 1 to 2 eV too narrow, and can close."], "caution": "Some of these results are doubtful; see the notes after them.", "values": {"conductivity_W_per_m_K": null}, "structure": {"cell": {"a": 5.836, "c": 13.632}, "sites": [["Na", "3a", 0, 0, 0], ["Ag", "6c", 0, 0, 0.2528], ["Rh", "3b", 0, 0, 0.5], ["F", "18f", 0.0271, 0.4173, 0.2476]], "relaxed_in": "r²SCAN", "starting_structure": "a calculated one from the Alexandria database"}, "ground_state": {"method": "r²SCAN", "program": "our DFT code", "energy_above_hull_meV_per_atom": 0, "magnetic_order": "none"}, "notes_on_the_results": {"notes": ["No conductivity was calculated, since the Boltzmann equation needs every phonon to be real.", "There are imaginary modes at 3 of the 5 wavevectors that were calculated. The lowest calculated mode is 20i cm⁻¹ at q = (1/6, 0, 1/6). It has 66% of its kinetic energy on F and 27% on Ag. F moves furthest. So the crystal would probably distort at 0 K, unless zero-point motion prevents it. Heat can make such a structure stable, which harmonic phonons can't show."]}, "run_times": {"this_property": ["Our DFT code, r²SCAN single point, 14 runs (10 atoms): from 19 s (6×6×6 k-mesh) to 53 s (216 k-points) on 4 vCPUs (Intel Xeon), summing to 9.3 min.", "Our DFT code, r²SCAN single point, 54 runs: from 15 s (20 atoms, 108 k-points) to 2.7 min (60 atoms, 36 k-points) on 16 vCPUs (Intel Xeon), summing to 39 min.", "Our DFT code, r²SCAN DFPT permittivity and Born charges with their ground state (10 atoms, 5×5×5 k-mesh, further k-points of its own for the field's response): 14 s on 16 vCPUs (Intel Xeon).", "phonopy, phonon spectrum and thermal properties from given force constants (10 atoms): 3 s on 4 vCPUs (AMD EPYC).", "phonopy, phonon density of states from given force constants (10 atoms): 2 s on 4 vCPUs (AMD EPYC).", "Together these used 11 vCPU-hours."]}}